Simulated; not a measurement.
{"material": "Pm-3m BaMoO₃(111) on R-3m Sb(0001)", "family": "joints between two conductors", "design": {"substrate": "Sb", "film": "BaMoO3", "fit": 1}, "method": "One abrupt interface between two stoichiometric slabs in vacuum, at 0 K, with the film strained to the substrate. Indices are on the axes of each space group's standard setting. Each crystal was relaxed beforehand in r²SCAN+rVV10 in VASP. The learned potential PET-MAD ranked its faces and endings, and with D3 chose the arrangement, and but for magnetic metals and some other magnets set the film's thinning and inner displacements and each slab's far face, which DFT holds as they are. r²SCAN+rVV10 in our DFT code (PAW, 480 eV, dipole correction) relaxed up to 6 Å on each side of the interface, and the same atoms of each slab alone, for up to three pairs of endings. The values are those of the pair with the highest work of separation less the cost of its two cuts, which is the potential's less what the bare slabs gain in DFT.", "check_against_measurements": {"summary": "The works were compared with published values for 30 pairs. The 6 pairs of solid elements, whose values rest on estimated surface energies, were 0.27 J/m² off (root mean square), but the 24 of a metal on a carbide, nitride or boride, mostly measured as liquid drops and then raised by 28% (the median by which the solid metals' calculated surface energies exceed their liquids' measured surface tensions), were 1.3 J/m² too high on average, and their differences hardly beat predicting none (1.15 against 1.26 J/m²). The work functions of 41 faces, nearly all of elements, were 0.31 eV off, and 0.11 eV too low on average. Works between other compounds, and the distance, are unchecked. About a fifth of the library was added after this comparison: most of its magnets, ordered alloys and semimetals, every crystal of over 24 atoms, and those with Pr, Nd or a noble gas.", "properties": {"work of separation": {"bar": "missed, with an error in a change of 1.18 J/m², against a bar of 0.45 and 1.44 for predicting no change", "least_change_taken_as_resolved": "1.45 J/m²"}, "contact potential": {"bar": "missed, with an error in a change of 0.41 eV, against a bar of 0.30 and 0.82 for predicting no change", "least_change_taken_as_resolved": "0.45 eV"}}}, "warnings": ["Nothing tests how far the two crystals would react in time, or whether this interface could be grown. Other faces, endings or oxygen contents can give very different values."], "caution": "Some of these results are doubtful; see the notes after them.", "substrate": {"formula": "Sb", "space_group": "R-3m", "lattice_lengths_A": [4.33, 4.33, 11.337], "face": "(0001)", "cells_in_the_ending": 1, "outer_planes_before_relaxing": "Sb, Sb at 1.5 Å", "bare_work_function_eV": 4.27}, "film": {"formula": "BaMoO3", "space_group": "Pm-3m", "lattice_lengths_A": [4.03, 4.03, 4.03], "face": "(111)", "cells_in_the_ending": 1, "outer_planes_before_relaxing": "Mo, BaO₃ at 1.2 Å, Mo at 2.3 Å", "on_the_relaxed_bare_face": "each element's outermost atom lies at a depth of 0.0 Å for Mo, 0.6 Å for O and 0.9 Å for Ba", "note": "The lattice lengths are the unstrained crystal's, and the bare levels the strained film's.", "bare_work_function_eV": 3.97}, "fit": "4 cells of BaMoO₃(111) on 7 of Sb(0001), with [01-1] along [41-50], in 113.6 Å² and 156 atoms; the film is strained by +0.5% and +0.5% in the plane and −0.2% along its normal", "values": {"work_of_separation_J_per_m2": 1.31, "shortest_distance_across_A": 2.59, "contact_potential_eV": -0.3}, "standard_errors": {}, "definitions": {"work_of_separation_J_per_m2": "The energy to part the interface into two relaxed slabs, with the film still strained.", "shortest_distance_across_A": "The shortest distance between an atom of the substrate and one of the film.", "contact_potential_eV": "The film's work function less the substrate's, on the bare faces that join."}, "search": ["the learned potential PET-MAD, with D3's dispersion, relaxed 32 placings of 2 pairs of endings, and has a work of separation of 1.42 J/m² for this one", "Sb ends, before relaxing and in one cell of its face, in Sb, Sb at 1.5 Å", "BaMoO₃ ends, before relaxing and in one cell of its face, in Mo, BaO₃ at 1.2 Å, Mo at 2.3 Å"], "other_endings": ["in the same DFT with BaMoO₃ ending in BaO₃, Mo at 1.2 Å, BaO₃ at 2.3 Å, which ranks 0.93 J/m² behind: contact potential −2.08 eV and work of separation 0.39 J/m², with a bare work function of 2.19 eV for BaMoO₃ and O–Sb nearest across (its joined cell's furthest atom, of Ba, moved 0.21 Å)"], "bonding": "shortest distance across 2.59 Å (Mo–Sb, the film's atom first); contacts within 1.17 times their covalent radii and 0.7 Å of both atoms' shortest: Mo–Sb 6.2 per nm² at 2.59–2.87 Å", "structure": {"cell_A": [[-2.165, 11.249, 0.0], [-8.659, -7.499, 0.0], [0.0, 0.0, 38.4]], "symbols": "Sb Sb Sb Sb Sb Sb Sb Sb Sb Sb Sb Sb Sb Sb Sb Sb Sb Sb Sb Sb Sb Sb Sb Sb Sb Sb Sb Sb Sb Sb Sb Sb Sb Sb Sb Sb Sb Sb Sb Sb Sb Sb Sb Sb Sb Sb Sb Sb Sb Sb Sb Sb Sb Sb Sb Sb Ba O O O Mo Ba O O O Mo Ba O O O Mo Ba O O O Mo Ba O O O Mo Ba O O O Mo Ba O O O Mo Ba O O O Mo Ba O O O Mo Ba O O O Mo Ba O O O Mo Ba O O O Mo Ba O O O Mo Ba O O O Mo Ba O O O Mo Ba O O O Mo Ba O O O Mo Ba O O O Mo Ba O O O Mo Ba O O O Mo", "substrate_atoms": 56, "positions_from_the_learned_potential_A": [[-6.49, -3.74, 6.59], [-4.33, -2.49, 8.09], [-6.49, -1.25, 10.41], [-4.33, -0.0, 11.9], [-4.33, -2.5, 14.16], [-6.47, -1.26, 15.68], [-6.65, -3.74, 17.91], [-4.33, -2.5, 19.16], [-8.66, 0.01, 6.59], [-6.49, 1.25, 8.09], [-8.65, 2.5, 10.41], [-6.49, 3.75, 11.9], [-6.49, 1.25, 14.16], [-8.66, 2.5, 15.61], [-8.69, 0.05, 17.75], [-6.33, 1.47, 19.51], [-4.33, 0.01, 6.59], [-2.16, 1.25, 8.09], [-4.32, 2.5, 10.41], [-2.16, 3.75, 11.9], [-2.16, 1.25, 14.16], [-4.41, 2.56, 15.72], [-4.24, 0.13, 17.9], [-1.91, 1.25, 19.36], [-6.49, 3.75, 6.59], [-4.33, 5.0, 8.09], [-6.49, 6.25, 10.41], [-4.33, 7.5, 11.9], [-4.33, 5.0, 14.16], [-6.51, 6.28, 15.68], [-6.53, 3.69, 17.75], [-4.47, 4.76, 19.37], [-8.66, -7.49, 6.59], [-8.66, 5.0, 8.09], [-8.65, -5.0, 10.41], [-6.49, -3.75, 11.9], [-8.66, 5.0, 14.16], [-8.67, -5.1, 15.72], [-10.76, 3.76, 17.75], [-8.96, 5.04, 19.53], [-2.16, 3.75, 6.59], [-8.66, -2.49, 8.09], [-2.16, 6.25, 10.41], [-8.66, -0.0, 11.9], [-8.66, -2.5, 14.16], [-2.08, 6.28, 15.72], [-2.17, 3.75, 17.89], [-8.8, -2.27, 19.37], [-4.33, 7.5, 6.59], [-2.16, 8.75, 8.09], [-2.16, -1.25, 10.41], [-2.16, 11.25, 11.9], [-2.16, 8.75, 14.16], [-2.19, -1.27, 15.68], [-4.26, 7.36, 17.9], [-2.06, 8.48, 19.52], [-5.44, 3.11, 31.81], [-10.39, 2.16, 31.67], [-7.55, 1.18, 31.68], [-8.11, 4.13, 31.67], [-6.52, -0.01, 30.8], [-8.68, 2.49, 29.57], [-3.83, 3.43, 29.47], [-6.5, 4.35, 29.47], [-5.97, 1.57, 29.47], [-5.43, 3.12, 28.31], [-6.51, -0.01, 27.18], [-7.06, 2.8, 27.18], [-4.35, 1.87, 27.18], [-9.22, 0.93, 27.18], [-8.68, 2.49, 26.02], [-5.43, 3.12, 24.92], [-10.29, 2.2, 24.85], [-7.62, 1.25, 24.86], [-8.13, 4.03, 24.86], [-6.53, 0.05, 23.64], [-8.68, 2.49, 22.51], [-3.77, 3.4, 22.52], [-6.58, 4.39, 22.45], [-5.95, 1.63, 22.65], [-5.4, 3.2, 21.53], [-8.68, -6.26, 31.81], [-4.97, 0.29, 31.67], [-2.14, -0.7, 31.68], [-2.7, 2.25, 31.67], [-3.27, 9.36, 30.8], [-3.27, 0.61, 29.57], [-7.08, -5.95, 29.47], [-1.09, 2.47, 29.47], [-0.56, -0.3, 29.47], [-8.68, -6.26, 28.31], [-3.27, 9.37, 27.18], [-1.64, 0.93, 27.18], [-9.76, 3.74, 27.18], [-3.81, -0.95, 27.18], [-3.27, 0.62, 26.03], [-8.69, -6.27, 24.92], [-4.89, 0.29, 24.86], [-2.18, -0.62, 24.82], [-2.72, 2.17, 24.85], [-3.22, 9.35, 23.64], [-3.29, 0.65, 22.61], [-7.13, -5.96, 22.65], [-1.09, 2.54, 22.52], [-0.54, -0.39, 22.45], [-8.77, -6.27, 21.53], [-4.35, -2.51, 31.81], [-9.3, -3.46, 31.67], [-6.46, -4.44, 31.68], [-7.03, -1.5, 31.67], [-7.6, 5.61, 30.8], [-7.6, -3.14, 29.57], [-2.75, -2.2, 29.47], [-5.42, -1.28, 29.47], [-4.89, -4.05, 29.47], [-4.35, -2.51, 28.31], [-7.6, 5.62, 27.18], [-5.97, -2.82, 27.18], [-5.43, 7.49, 27.18], [-8.14, -4.7, 27.18], [-7.6, -3.13, 26.03], [-4.35, -2.5, 24.98], [-9.22, -3.43, 24.84], [-6.5, -4.38, 24.86], [-7.06, -1.57, 24.81], [-7.64, 5.58, 23.64], [-7.62, -3.17, 22.61], [-2.66, -2.21, 22.47], [-5.45, -1.18, 22.47], [-4.94, -4.12, 22.47], [-4.35, -2.51, 21.76], [-9.77, -0.64, 31.81], [-6.06, 5.91, 31.67], [-3.22, 4.93, 31.68], [-3.79, 7.88, 31.67], [-2.19, 3.74, 30.8], [-4.35, 6.24, 29.57], [-8.16, -0.32, 29.47], [-2.17, 8.1, 29.47], [-1.64, 5.32, 29.47], [-9.76, -0.63, 28.31], [-2.18, 3.74, 27.18], [-2.73, 6.55, 27.18], [-8.68, -1.88, 27.18], [-4.89, 4.68, 27.18], [-4.35, 6.24, 26.03], [-9.76, -0.64, 24.92], [-5.97, 5.92, 24.82], [-3.28, 4.99, 24.85], [-3.82, 7.81, 24.86], [-2.19, 3.74, 23.64], [-4.31, 6.24, 22.62], [-8.09, -0.26, 22.45], [-2.14, 8.06, 22.65], [-1.68, 5.29, 22.52], [-9.7, -0.69, 21.53]], "relaxed_positions_A": [[-6.49, -3.74, 6.59], [-4.33, -2.49, 8.09], [-6.49, -1.25, 10.41], [-4.33, 0.0, 11.9], [-4.33, -2.5, 14.16], [-6.5, -1.26, 15.68], [-6.69, -3.76, 17.95], [-4.33, -2.51, 19.18], [-8.66, 0.01, 6.59], [-6.49, 1.25, 8.09], [-8.65, 2.5, 10.41], [-6.49, 3.75, 11.9], [-6.49, 1.25, 14.16], [-8.66, 2.49, 15.62], [-8.61, 0.08, 17.75], [-6.32, 1.48, 19.53], [-4.33, 0.01, 6.59], [-2.16, 1.25, 8.09], [-4.32, 2.5, 10.41], [-2.16, 3.75, 11.9], [-2.16, 1.25, 14.16], [-4.38, 2.52, 15.73], [-4.22, 0.17, 17.96], [-1.81, 1.28, 19.41], [-6.49, 3.75, 6.59], [-4.33, 5.0, 8.09], [-6.49, 6.25, 10.41], [-4.33, 7.5, 11.9], [-4.33, 5.0, 14.16], [-6.49, 6.25, 15.69], [-6.58, 3.72, 17.78], [-4.48, 4.69, 19.4], [-8.66, -7.49, 6.59], [-8.66, 5.0, 8.09], [-8.65, -5.0, 10.41], [-6.49, -3.75, 11.9], [-8.66, 5.0, 14.16], [-8.66, -5.05, 15.73], [-10.77, 3.67, 17.76], [-8.96, 5.02, 19.5], [-2.16, 3.75, 6.59], [-8.66, -2.49, 8.09], [-2.16, 6.25, 10.41], [-8.66, 0.0, 11.9], [-8.66, -2.5, 14.16], [-2.12, 6.28, 15.74], [-2.16, 3.75, 17.93], [-8.87, -2.2, 19.41], [-4.33, 7.5, 6.59], [-2.16, 8.75, 8.09], [-2.16, -1.25, 10.41], [-2.16, 11.25, 11.9], [-2.16, 8.75, 14.16], [-2.18, -1.25, 15.68], [-4.23, 7.32, 17.93], [-2.04, 8.48, 19.48], [-5.43, 3.12, 31.87], [-10.38, 2.17, 31.73], [-7.54, 1.19, 31.73], [-8.11, 4.13, 31.73], [-6.51, -0.0, 30.86], [-8.67, 2.5, 29.63], [-3.82, 3.43, 29.53], [-6.5, 4.36, 29.53], [-5.96, 1.58, 29.53], [-5.43, 3.12, 28.37], [-6.51, -0.0, 27.24], [-7.05, 2.81, 27.24], [-4.34, 1.87, 27.24], [-9.21, 0.94, 27.24], [-8.67, 2.5, 26.12], [-5.43, 3.13, 24.97], [-10.28, 2.2, 24.92], [-7.6, 1.26, 24.92], [-8.13, 4.04, 24.92], [-6.52, 0.05, 23.71], [-8.67, 2.51, 22.61], [-3.75, 3.43, 22.58], [-6.57, 4.4, 22.53], [-5.92, 1.62, 22.69], [-5.38, 3.2, 21.61], [-8.68, -6.25, 31.87], [-4.97, 0.3, 31.73], [-2.13, -0.69, 31.73], [-2.69, 2.26, 31.73], [-3.26, 9.37, 30.86], [-3.26, 0.62, 29.63], [-7.07, -5.94, 29.53], [-1.08, 2.48, 29.53], [-0.55, -0.3, 29.53], [-8.67, -6.25, 28.37], [-3.26, 9.37, 27.24], [-1.64, 0.94, 27.24], [-9.75, 3.75, 27.24], [-3.8, -0.94, 27.24], [-3.25, 0.62, 26.11], [-8.67, -6.25, 24.97], [-4.88, 0.3, 24.92], [-2.17, -0.62, 24.88], [-2.71, 2.17, 24.91], [-3.22, 9.36, 23.71], [-3.26, 0.65, 22.68], [-7.1, -5.9, 22.69], [-1.1, 2.54, 22.59], [-0.53, -0.36, 22.53], [-8.73, -6.23, 21.61], [-4.35, -2.5, 31.87], [-9.3, -3.45, 31.73], [-6.46, -4.44, 31.73], [-7.02, -1.49, 31.73], [-7.59, 5.62, 30.86], [-7.59, -3.13, 29.63], [-2.74, -2.19, 29.53], [-5.41, -1.27, 29.53], [-4.88, -4.05, 29.53], [-4.34, -2.5, 28.37], [-7.59, 5.62, 27.24], [-5.97, -2.81, 27.24], [-5.42, 7.5, 27.24], [-8.13, -4.69, 27.24], [-7.58, -3.11, 26.11], [-4.34, -2.5, 25.02], [-9.2, -3.42, 24.91], [-6.49, -4.36, 24.92], [-7.05, -1.56, 24.89], [-7.62, 5.61, 23.71], [-7.6, -3.12, 22.68], [-2.64, -2.19, 22.54], [-5.45, -1.17, 22.55], [-4.92, -4.09, 22.56], [-4.34, -2.48, 21.77], [-9.76, -0.63, 31.87], [-6.05, 5.92, 31.73], [-3.21, 4.94, 31.73], [-3.78, 7.88, 31.73], [-2.18, 3.75, 30.86], [-4.34, 6.25, 29.63], [-8.15, -0.32, 29.53], [-2.17, 8.11, 29.53], [-1.63, 5.33, 29.53], [-9.76, -0.63, 28.37], [-2.18, 3.75, 27.24], [-2.72, 6.56, 27.24], [-8.67, -1.88, 27.24], [-4.88, 4.69, 27.24], [-4.35, 6.25, 26.11], [-9.75, -0.62, 24.97], [-5.96, 5.93, 24.89], [-3.27, 5.01, 24.9], [-3.81, 7.81, 24.92], [-2.17, 3.75, 23.72], [-4.32, 6.26, 22.68], [-8.09, -0.25, 22.54], [-2.15, 8.07, 22.68], [-1.66, 5.3, 22.58], [-9.72, -0.68, 21.6]], "largest_force_eV_per_A": 0.063}, "notes_on_the_results": {"warnings": ["Sb has few states at its Fermi level, which its faces, strain or doping can therefore move, and it's calculated without spin–orbit coupling."]}, "run_times": ["structure search with the learned potential PET-MAD and D3 (156 atoms): 274 s on 16 vCPUs (Intel Xeon).", "r²SCAN+rVV10 relaxation of a slab in our DFT code, 5 runs (56 to 156 atoms): 52 to 937 s each on 16 vCPUs (AMD EPYC, Intel Xeon).", "r²SCAN+rVV10 single point of a slab in our DFT code, 2 runs (156 atoms): 707 to 921 s each on 60 vCPUs (Intel Xeon).", "r²SCAN+rVV10 single point of a slab in our DFT code, 3 runs (56 to 100 atoms): 142 to 289 s each on 16 vCPUs (AMD EPYC)."]}